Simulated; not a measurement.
{"formula": "Li4Ni3Co3O12", "space_group": "P-1", "property": "altermagnetism and spin splitting", "method": {"name": "r²SCAN+U (U = 2.4 eV on Ni and 2.3 eV on Co)", "program": "dft", "known_error": "Its classing of a given order agreed with a second analysis for all 137 antiferromagnets in our tests, so it is as sure as the calculated order and structure."}, "notes": ["The remaining notes are on the crystal's structure and ground state.", "In our tests on oxides, the gap in r²SCAN with a U missed measured ones by 0.5 eV on average, and was about as often too wide as too narrow.", "r²SCAN+U can choose the wrong magnetic order, or give one to a crystal that really has none."], "values": {"is_altermagnet": false, "largest_spin_moment_within_a_sphere_μB": 0.99}, "structure": {"cell": {"a": 5.544, "b": 5.762, "c": 6.54, "alpha": 103.65, "beta": 102.31, "gamma": 91.08}, "sites": [["Li", "1a", 0, 0, 0], ["Li", "1d", 0.5, 0, 0], ["Li", "2i", 0.187, 0.6549, 0.6586], ["Ni", "1c", 0, 0.5, 0], ["Ni", "2i", 0.3351, 0.8303, 0.3346], ["Co", "1e", 0.5, 0.5, 0], ["Co", "2i", 0.166, 0.1692, 0.6647], ["O", "2i", 0.0772, 0.6151, 0.336], ["O", "2i", 0.085, 0.0589, 0.3544], ["O", "2i", 0.237, 0.2629, 0.9686], ["O", "2i", 0.2487, 0.7244, 0.001], ["O", "2i", 0.4095, 0.9519, 0.6657], ["O", "2i", 0.4197, 0.3959, 0.6948]], "relaxed_in": "r²SCAN+U (U = 2.4 eV on Ni and 2.3 eV on Co)", "starting_structure": "a calculated one from the Materials Project"}, "ground_state": {"method": "r²SCAN+U", "program": "dft", "energy_above_hull_meV_per_atom": 63, "magnetic_order": "antiferromagnetic"}, "notes_on_the_results": {"notes": ["In the calculated order, spins are opposed in all of the Co2–Ni2 pairs at 2.77 Å and in all of the Co2–Co2 pairs at 2.83 Å. An element's sites are numbered as they come in the structure. The real crystal's pattern can be another.", "It isn't an altermagnet, since a translation takes one spin's atoms to the other's, which makes the two spins' bands the same at every k-point. None of the orders that were searched is one.", "The remaining notes are on the crystal's structure and ground state.", "Another structure of this formula, one from the Materials Project in space group P-1 too, with much the same sites, lies 12 meV per atom below the crystal."]}}